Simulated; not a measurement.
{"formula": "SrCaLa2Ru", "space_group": "P4/mmm", "property": "Mössbauer parameters", "of": {"nucleus": "99Ru"}, "method": {"name": "r²SCAN", "program": "dft", "known_error": "In our tests its isomer shifts missed 11 measured ones by 0.06 mm/s on average, of a range of 1.9."}, "notes": ["The parameters are for atoms at rest. Velocities are for the γ ray of 89.4 keV. The coupling is eQVzz, for the excited level's tabulated quadrupole moment Q of +231 mb (Stone, IAEA, INDC(NDS)-0833, 2021).", "The isomer shift is against Ru metal, from the density at the nucleus by a straight line that is fitted to the measured shifts of 11 sites. Four of those are complex ions, which we calculated in salts of our own choice. We haven't compared this nucleus's calculated couplings with measured ones."], "structure": {"cell": {"a": 5.493, "c": 6.084}, "sites": [["Sr", "1a", 0, 0, 0], ["Ca", "1c", 0.5, 0.5, 0], ["La", "2e", 0, 0.5, 0.5], ["Ru", "1d", 0.5, 0.5, 0.5]], "relaxed_in": "r²SCAN", "starting_structure": "a calculated one from the Alexandria database"}, "values": {"sites": {"Ru": {"isomer_shift_mm_per_s": -0.02, "quadrupole_coupling_mm_per_s": -0.89, "Vzz_1e21_V_per_m2": -11.4, "asymmetry": 0, "Vzz_axis": "along c (towards a neighbouring Ca)"}}}, "ground_state": {"method": "r²SCAN", "program": "dft", "energy_above_hull_meV_per_atom": 58, "magnetic_order": "none"}, "notes_on_the_results": {"notes": ["By Löwdin's projections, Ru's d orbitals hold 7.61 electrons, and dxy + dx²−y² − (dxz + dyz)/2 − dz² is −0.11, with z along the axis of Vzz. These counts move charge from anions to cations, so they compare only between sites with like neighbours, and to about 0.03 electron. A positive imbalance makes Vzz more positive, but uneven p orbitals, which aren't counted, often outweigh it."]}, "run_times": {"this_property": ["r²SCAN single point with electric field gradients, 2 runs (5 atoms): 18 s (1,008 k-points) and 30 s (2,178 k-points) on 4 vCPUs (AMD EPYC).", "r²SCAN single point (5 atoms, 490 k-points): 16 s on 4 vCPUs (AMD EPYC).", "Together these used 4.3 vCPU-minutes."]}}